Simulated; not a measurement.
{"material": "amorphous SiO₂/largely crystalline HfO₂ with an oxide layer of 75% Ac and 25% Ga", "family": "dipole layers between amorphous silica and largely crystalline hafnia", "design": {"dopant": "Ac", "codopant": "Ga", "share": 25}, "added_cations_1e14_per_cm2": {"Ac": 5.44, "Ga": 1.81}, "method": "Learned potentials made this structure. NEP89 quenched the two films, and PET-MAD relaxed them, and then, with every mass set to 25 u, melted the middle of the stack at 5000 K, held it at 3200 K for 4.5 ps, cooled it to 1400 K in 9 ps and then to 100 K, and relaxed it. r²SCAN at 500 eV (PAW, Γ point, dipole correction) then relaxed it for up to 12 steps, towards 0.12 eV/Å. Atoms tagged 0 stayed where the potentials put them, and those tagged 2 moved as one body. The undoped stacks' and crystalline oxides' values were calculated beforehand in the DFT code, with the same PAW files. A threshold shift is the vacuum step of a blank, which is the same stack with a layer of HfO₂, less this stack's.", "check_against_measurements": "This method missed its check: for six elements, differences between mean shifts were 0.32 V off, where 0.25 was allowed and predicting no change gives 0.44. That supports a large change's direction, and not its size. The other quantities are unchecked. No measured shift was compared for Ac. No measured shift was compared for Ga.", "limits": "There is no silicon channel, gate metal or fixed charge, and the layer was put at the interface by hand. The potentials have no explicit long-range electrostatics. PET-MAD's energies favour large dipoles more than r²SCAN's do, so it probably exaggerates differences between layers. The slab's free faces can set its gap. The melt's height is fixed by an assumed volume for each oxide, which the added thickness mostly repeats.", "note": "This is one small glass. Its step scatters from glass to glass by 0.6 to 1.2 V, depending on the layer, so only the mean of many is a prediction. A state's shares are as the DFT code divides it among the atoms, and another division would give other shares.", "zero_of_the_shifts": "The blank only adds HfO₂ to HfO₂, which should shift nothing, yet its vacuum step lies 0.26 ± 0.05 V from that of the stack with no layer, for an unknown cause. So the zero of these shifts is unsure by about that much, and those from the blank were mostly more negative than the measured ones.", "threshold_shift_of_all_cells_V": {"mean": -0.491, "standard_error": 0.072, "cells": 126, "mean_from_the_stack_with_no_layer": -0.238}, "r2SCAN": {"vacuum_step_hafnia_less_silica_eV": -0.808, "slab_gap_eV": 4.363, "highest_filled_state_shares": {"Si": 0.0, "O": 0.95, "Hf": 0.04, "Ga": 0.0, "Ac": 0.01}, "lowest_empty_state_shares": {"Si": 0.0, "O": 0.45, "Hf": 0.5, "Ga": 0.01, "Ac": 0.03}, "threshold_shift_V": -0.718, "largest_force_left_eV_per_angstrom": 0.107, "dopants": {"Ac": {"effective_coordination_number": 4.94, "oxygen_bond_angstrom": 2.489, "share_of_its_oxygens_on_Si": 0.52, "share_of_its_oxygens_on_Hf": 0.44}, "Ga": {"effective_coordination_number": 3.73, "oxygen_bond_angstrom": 1.851, "share_of_its_oxygens_on_Si": 0.0, "share_of_its_oxygens_on_Hf": 0.71}}, "Si_O_Si_bridges": 42, "oxygens_on_one_Si": 13, "O_O_bonds": 0}, "structure_from_the_learned_potentials": {"cell_angstrom": [10.5, 10.5, 30.0], "elements": "Si Si O O Si O Si O Si Si O O O O O O Si O O Si O O Si O O O O O Si O O O O Si O O Si Si O O Si O Si Si O O Si Si O O O O O O Si O O O O O O O Si O O Si O Si Si O O Si O O O Hf Hf O Hf Hf O Hf Hf O O O O O O Hf O O O O O O O O O Hf Hf O O O Hf Hf O O O Hf O O O O Hf O Hf O O Hf Hf O Hf Hf Hf Hf O O O O O Hf O Hf O O O O O Hf O O O Hf Ga Ac O O O Ga Ac Ac Ac Ac O O O O O O O O O Ac", "tags": "10101111000111100010000110110000000110011110001110101001110001100001000111221222111212212211122122212112111212222121112212112121112222112121112211111111111111111111", "positions_angstrom": [[3.188, 2.702, 14.447], [3.743, 7.962, 6.497], [5.411, 7.754, 18.51], [6.683, 7.696, 8.392], [9.551, 7.965, 12.642], [1.25, 7.779, 9.852], [5.215, 7.965, 11.67], [2.688, 5.612, 9.555], [7.82, 4.75, 7.55], [2.595, 2.684, 7.826], [5.491, 1.182, 6.663], [10.329, 10.119, 10.024], [8.641, 6.955, 13.465], [4.438, 9.13, 10.864], [6.304, 8.686, 12.712], [7.615, 5.301, 9.068], [2.109, 6.927, 8.806], [10.08, 1.79, 8.662], [6.109, 6.912, 10.768], [6.416, 6.373, 9.276], [4.412, 10.348, 8.625], [3.906, 3.559, 8.145], [4.159, 0.345, 7.089], [7.143, 0.386, 11.477], [7.673, 9.632, 16.871], [9.396, 4.462, 7.386], [4.212, 2.842, 15.719], [4.117, 1.252, 10.995], [6.806, 7.455, 6.78], [1.114, 6.364, 7.674], [6.284, 1.548, 9.16], [2.072, 2.208, 9.262], [2.573, 7.153, 5.644], [4.028, 4.717, 9.266], [5.128, 5.672, 8.613], [2.097, 3.928, 14.541], [10.284, 8.526, 9.827], [6.64, 1.864, 7.594], [7.368, 5.939, 6.524], [3.924, 2.96, 13.034], [7.313, 9.979, 12.794], [2.183, 10.37, 10.016], [0.483, 4.1, 14.107], [9.496, 8.738, 6.852], [3.752, 9.564, 6.197], [1.523, 3.654, 7.153], [3.788, 10.422, 10.113], [0.896, 0.955, 9.805], [4.187, 4.009, 10.694], [0.493, 5.216, 5.457], [0.621, 5.006, 12.747], [6.892, 3.44, 7.317], [2.536, 1.227, 14.515], [9.544, 8.254, 8.413], [1.056, 6.641, 6.082], [8.878, 9.499, 12.826], [9.48, 7.728, 11.009], [0.623, 1.711, 11.253], [3.296, 7.754, 8.061], [2.926, 1.389, 6.936], [8.011, 1.134, 7.197], [10.387, 4.942, 15.362], [4.538, 2.698, 11.576], [10.473, 7.84, 5.9], [5.292, 7.533, 6.164], [9.605, 1.288, 7.168], [10.063, 10.273, 6.787], [7.05, 1.809, 10.639], [0.107, 3.94, 6.449], [7.954, 8.522, 6.31], [10.096, 2.412, 6.06], [6.739, 0.21, 15.871], [0.782, 2.261, 20.81], [8.639, 2.395, 20.846], [1.881, 4.005, 22.726], [8.601, 0.504, 24.108], [4.67, 7.479, 20.495], [4.599, 7.51, 22.533], [3.354, 0.506, 24.118], [6.015, 2.256, 23.008], [7.925, 7.826, 19.41], [6.938, 5.906, 18.777], [5.936, 3.614, 16.499], [9.852, 4.009, 22.522], [9.436, 2.147, 18.652], [9.85, 0.507, 22.526], [4.65, 2.26, 24.484], [10.143, 0.244, 15.959], [4.6, 0.51, 22.53], [0.768, 5.756, 23.008], [4.156, 7.096, 15.376], [1.5, 2.339, 16.934], [3.431, 3.205, 18.624], [9.849, 7.508, 22.523], [1.88, 7.508, 22.728], [2.912, 7.329, 19.641], [9.898, 2.259, 24.482], [7.458, 9.257, 24.532], [7.457, 5.752, 24.537], [9.668, 9.16, 17.104], [6.015, 9.256, 23.01], [5.715, 0.712, 18.689], [0.304, 4.509, 18.457], [2.207, 2.257, 24.543], [9.621, 7.223, 20.414], [9.898, 0.732, 20.342], [0.428, 5.734, 20.912], [2.208, 9.257, 24.542], [5.743, 9.149, 20.798], [3.352, 7.507, 24.12], [7.13, 0.506, 22.716], [4.6, 4.014, 22.532], [1.88, 0.507, 22.73], [10.366, 7.762, 15.99], [0.767, 2.256, 23.011], [2.873, 10.494, 19.471], [3.737, 6.923, 17.237], [5.368, 5.51, 17.338], [9.899, 9.253, 24.482], [8.604, 7.503, 24.109], [7.173, 2.058, 19.435], [7.456, 2.254, 24.531], [1.762, 8.919, 19.182], [6.612, 9.435, 18.981], [0.766, 9.256, 23.011], [10.29, 5.991, 17.032], [7.13, 4.007, 22.718], [0.026, 7.63, 18.59], [2.153, 5.68, 17.054], [5.902, 2.319, 20.88], [7.126, 7.504, 22.724], [3.352, 4.006, 24.119], [9.899, 5.754, 24.479], [8.603, 4.004, 24.107], [8.268, 6.219, 17.164], [0.331, 9.2, 20.804], [4.65, 5.757, 24.494], [2.622, 8.703, 17.334], [2.207, 5.757, 24.539], [9.956, 3.928, 20.292], [0.231, 10.36, 18.462], [5.303, 10.037, 16.023], [4.652, 9.259, 24.488], [6.013, 5.754, 23.015], [10.449, 1.531, 17.281], [10.279, 3.807, 10.689], [6.134, 2.705, 11.636], [0.592, 8.278, 13.085], [7.19, 0.124, 14.286], [1.997, 3.925, 17.789], [0.459, 0.521, 13.448], [6.839, 6.784, 14.969], [3.543, 2.03, 20.613], [3.474, 0.602, 17.019], [8.579, 5.42, 19.983], [6.671, 4.544, 15.036], [6.917, 3.786, 18.391], [4.183, 7.106, 12.522], [8.106, 0.072, 19.7], [5.84, 5.924, 20.601], [10.264, 2.72, 13.774], [6.866, 1.741, 16.388], [8.405, 2.63, 10.58], [2.315, 6.704, 13.784]]}, "structure_after_r2SCAN": {"cell_angstrom": [10.5, 10.5, 30.0], "elements": "Si Si O O Si O Si O Si Si O O O O O O Si O O Si O O Si O O O O O Si O O O O Si O O Si Si O O Si O Si Si O O Si Si O O O O O O Si O O O O O O O Si O O Si O Si Si O O Si O O O Hf Hf O Hf Hf O Hf Hf O O O O O O Hf O O O O O O O O O Hf Hf O O O Hf Hf O O O Hf O O O O Hf O Hf O O Hf Hf O Hf Hf Hf Hf O O O O O Hf O Hf O O O O O Hf O O O Hf Ga Ac O O O Ga Ac Ac Ac Ac O O O O O O O O O Ac", "tags": "10101111000111100010000110110000000110011110001110101001110001100001000111221222111212212211122122212112111212222121112212112121112222112121112211111111111111111111", "positions_angstrom": [[2.892, 2.676, 14.238], [3.743, 7.962, 6.497], [5.063, 7.799, 18.22], [6.683, 7.696, 8.392], [9.354, 7.875, 12.587], [1.216, 7.766, 9.845], [5.089, 7.907, 11.611], [2.69, 5.614, 9.555], [7.82, 4.75, 7.55], [2.595, 2.684, 7.826], [5.491, 1.182, 6.663], [10.287, 10.127, 10.096], [8.394, 6.838, 13.293], [4.239, 9.013, 10.793], [6.097, 8.729, 12.64], [7.615, 5.301, 9.068], [2.109, 6.927, 8.806], [10.08, 1.79, 8.662], [6.09, 6.922, 10.747], [6.416, 6.373, 9.276], [4.412, 10.348, 8.625], [3.906, 3.559, 8.145], [4.159, 0.345, 7.089], [7.146, 0.307, 11.338], [7.306, 9.666, 16.613], [9.396, 4.462, 7.386], [3.859, 2.86, 15.537], [4.054, 1.169, 10.985], [6.806, 7.455, 6.78], [1.114, 6.364, 7.674], [6.284, 1.548, 9.16], [2.072, 2.208, 9.262], [2.573, 7.153, 5.644], [4.028, 4.717, 9.266], [5.128, 5.672, 8.613], [1.796, 3.894, 14.27], [10.248, 8.536, 9.845], [6.64, 1.864, 7.594], [7.368, 5.939, 6.524], [3.751, 2.959, 12.909], [7.151, 9.974, 12.708], [2.115, 10.355, 9.859], [0.16, 4.054, 13.88], [9.496, 8.738, 6.852], [3.752, 9.564, 6.197], [1.523, 3.654, 7.153], [3.707, 10.374, 10.072], [0.863, 0.982, 9.792], [4.251, 3.961, 10.645], [0.493, 5.216, 5.457], [0.337, 4.976, 12.536], [6.892, 3.44, 7.317], [2.288, 1.188, 14.288], [9.544, 8.254, 8.413], [1.056, 6.641, 6.082], [8.663, 9.39, 12.857], [9.356, 7.73, 10.936], [0.59, 1.778, 11.189], [3.296, 7.754, 8.061], [2.926, 1.389, 6.936], [8.011, 1.134, 7.197], [10.097, 4.948, 15.108], [4.489, 2.628, 11.539], [10.473, 7.84, 5.9], [5.292, 7.533, 6.164], [9.605, 1.288, 7.168], [10.063, 10.273, 6.787], [7.02, 1.782, 10.631], [0.107, 3.94, 6.449], [7.954, 8.522, 6.31], [10.096, 2.412, 6.06], [6.418, 0.285, 15.651], [0.421, 2.314, 20.485], [8.28, 2.422, 20.511], [1.505, 4.047, 22.39], [8.225, 0.546, 23.772], [4.318, 7.518, 20.176], [4.223, 7.552, 22.197], [2.978, 0.548, 23.782], [5.639, 2.298, 22.672], [7.577, 7.871, 19.093], [6.593, 5.94, 18.475], [5.568, 3.632, 16.286], [9.476, 4.05, 22.186], [9.09, 2.214, 18.332], [9.474, 0.549, 22.19], [4.274, 2.302, 24.148], [9.763, 0.265, 15.693], [4.224, 0.552, 22.194], [0.392, 5.798, 22.672], [3.865, 7.21, 15.2], [1.117, 2.399, 16.593], [3.065, 3.248, 18.267], [9.473, 7.549, 22.187], [1.504, 7.55, 22.392], [2.57, 7.326, 19.308], [9.522, 2.301, 24.146], [7.082, 9.299, 24.196], [7.082, 5.794, 24.201], [9.3, 9.204, 16.856], [5.639, 9.298, 22.674], [5.316, 0.731, 18.431], [-0.023, 4.573, 18.135], [1.831, 2.298, 24.207], [9.265, 7.254, 20.092], [9.546, 0.778, 20.008], [0.078, 5.767, 20.585], [1.832, 9.299, 24.206], [5.409, 9.171, 20.5], [2.976, 7.548, 23.784], [6.754, 0.548, 22.38], [4.224, 4.056, 22.196], [1.504, 0.548, 22.394], [9.972, 7.822, 15.723], [0.391, 2.298, 22.675], [2.524, 10.483, 19.25], [3.387, 6.972, 17.021], [5.006, 5.536, 17.09], [9.523, 9.294, 24.146], [8.228, 7.545, 23.773], [6.803, 2.083, 19.112], [7.081, 2.296, 24.195], [1.412, 8.943, 18.896], [6.248, 9.48, 18.678], [0.39, 9.298, 22.675], [9.924, 6.046, 16.716], [6.754, 4.048, 22.382], [-0.321, 7.672, 18.295], [1.828, 5.735, 16.671], [5.551, 2.374, 20.564], [6.751, 7.546, 22.388], [2.976, 4.048, 23.783], [9.523, 5.796, 24.143], [8.227, 4.046, 23.771], [7.912, 6.231, 16.882], [-0.04, 9.23, 20.5], [4.274, 5.799, 24.158], [2.244, 8.747, 17.062], [1.831, 5.799, 24.203], [9.597, 3.963, 19.937], [-0.085, 10.424, 18.173], [4.968, 10.138, 15.723], [4.276, 9.301, 24.152], [5.637, 5.796, 22.679], [10.083, 1.584, 16.954], [10.193, 3.887, 10.468], [6.076, 2.576, 11.687], [0.397, 8.196, 13.001], [6.943, 0.282, 14.092], [1.647, 3.983, 17.407], [0.185, 0.478, 13.241], [6.421, 6.755, 14.667], [3.165, 2.108, 20.286], [3.118, 0.65, 16.775], [8.227, 5.463, 19.684], [6.274, 4.485, 14.791], [6.597, 3.845, 18.139], [4.169, 6.951, 12.478], [7.768, 0.11, 19.349], [5.483, 5.971, 20.31], [9.927, 2.681, 13.626], [6.57, 1.783, 16.265], [8.33, 2.645, 10.508], [2.111, 6.588, 13.626]]}, "run_times": ["melt and quench of 2 cells with the learned potential PET-MAD, 64 runs (164 atoms): 3,773 to 7,438 s each on 4 vCPUs (AMD EPYC).", "r²SCAN relaxation, 128 runs (164 atoms): 340 to 8,489 s each on 16 vCPUs (AMD EPYC, Intel Xeon).", "HSE06 single point, 4 runs (164 atoms): 819 to 1,460 s each on 16 vCPUs (AMD EPYC)."]}